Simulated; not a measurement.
{"subject": "A step of wet etching: the Si–H bond of Si(GeH₃)₃–H, attacked in water by H₂O₂ with HF, as an oxidant, with 3 further water molecules", "context": "The cluster is a free molecule that stands for one site of SiGe, with no lattice to hold it. The etchant is met in mixtures of HF and H₂O₂. Clusters and etchants are crossed systematically, so this needn't be a workable etch, and one step's rate isn't a film's etch rate.", "cluster_smiles": "[GeH3][Si:1]([GeH3])([GeH3])[H:2]", "etchant_smiles": "[OH:3][OH:4].F", "numbered_atoms": "1 is the centre, 2 leaves it, and 3 or an atom like it attacks, and parts from 4. Protons on N, O, S and halogens are free to move, so the names are of the starting forms.", "total_charge": 0, "method": {"search": "A learned potential (OrbMol-v2), with a correction for the solvent that we fitted to DFT, searched at random for the complexes, intermediates and saddles, with protons passing directly or by way of the other molecules. It kept only paths on which the named etchant breaks the named bond, though a water may bind the centre too, and which leave the cluster's other bonds whole. So an attack by another of the molecules, on another bond or on a capping group may be faster. Most of that search ran on a quicker network that we taught to copy the potential, which then refined the lowest. A further search sought only a 1,2-shift, in which the oxidant's O binds one end of the bond, and the other end moves on to it as the oxidant splits. All structures are closed shells, so no path by way of radicals, or of the solid's own electrons and holes, was searched.", "structures_and_vibrations": "B3LYP-D4 in PySCF, in a C-PCM continuum of water with SMD's radii (but at least 2 Å for metals), then converged the lowest candidates, followed each saddle downhill to both its ends by relaxations in short steps, and gave the vibrations, by differences of its forces. Its basis is def2-SVP on H to F, and def2-TZVP on heavier atoms without the main groups' f functions, with diffuse functions on N, chalcogens and halogens. Every structure, vibration and energy here is from DFT or beyond. ", "energies": "Final energies are single points by PySCF, in the def2-TZVPD basis with density fitting, in SMD's continuum of water at 25 °C, with SMD18's radii for Br and I and at least 2 Å for each metal. Elements past Kr have def2's scalar-relativistic core potentials, and there is no other relativity, no spin–orbit coupling and no counterpoise correction. The second continuum is C-PCM, with 1.2 times the van der Waals radii (1.32 Å for H, and at least 2.4 Å for metals) and no surface tensions. The values in a vacuum are on the same structures. There most ions with two or more negative charges don't bind their last electrons, which only the basis holds in. CCSD(T) is a composite estimate of its basis limit in a vacuum, with ωB97M-V's solvation energy added: Hartree–Fock in quadruple zeta, MP2's correlation extrapolated from triple and quadruple zeta (both by PySCF), and Psi4's DLPNO-CCSD(T) less its local MP2 in triple zeta, with its normal cut-offs, but for a tight one on pairs and looser ones on triples. The bases are jun-cc-pV(n+d)Z for H, B to F and Al to Cl, cc-pwCVnZ for the d block, and aug-cc-pwCVnZ less its highest diffuse shell for the heavier p block, with core potentials from Cu on. The d block's outer cores and the heavier p block's d shells are correlated, and other cores are frozen. On 14 small reactions of ours, the local approximation was 0.014 eV (0.6% of their mean size) from canonical CCSD(T) on average, and at most 0.04 eV (3%), and bound every complex a little too weakly.", "charges_and_bond_orders": "Charges, Wiberg's bond orders (both in intrinsic atomic orbitals) and frontier levels are ωB97M-V's in SMD. Atoms are numbered by their lines in that point's own structure, and angles are in degrees.", "free_energies": "A free energy adds to each method's energy the zero-point and thermal terms of a rigid rotor and harmonic oscillator, with Grimme's free-rotor entropy for soft modes, at 1 mol/L. Each state is the lowest arrangement that was found for it, with no symmetry number or entropy of conformers, so values are for one bond. Changes of conformer and of hydrogen bonds, the moves of protons away from an intermediate's centre or within the reactants' and products' complexes, and a metal's uptake of water are all taken to be fast.", "barriers_and_rates": "The barrier is the largest rise in free energy along the path, from the separate reactants, their complex, or any intermediate that is reached before that rise's top. B3LYP-D4, with estimated thermal terms, judges which minima off the path are so reached. But where such a minimum seemed deep enough to raise the barrier, and its way in lay within about 30 kJ/mol of that top, ωB97M-V at 25 °C settles it for all methods. Every method's barrier is along the path that is lowest by ωB97M-V, which needn't be its own lowest. Rates are Eyring's, with no tunnelling or recrossing. The continuum is that of pure water at 25 °C at every temperature, which is a rough stand-in for a hot or concentrated bath, and its own entropy is counted in the energy. Bringing molecules together costs a gas's entropy here, so a barrier from the separate reactants probably grows too fast with temperature, by roughly 15 kJ/mol in 100 K, and these rates give no reliable activation energy."}, "known_errors": "These calculations missed their check against measurements, in every method. On 31 measured rates of molecules in water, ωB97M-V's barriers are 13 kJ/mol (17%) off on average, which is over a hundredfold in rate. It orders 49 of 53 clearly different pairs of molecules' rates rightly, but its differences are about as far off as the measured ones are large. Against 19 etch rates of Si, Ge and their compounds, each taken as one site's barrier, it's 27 kJ/mol (30%) off, and orders only 16 of 21 clear pairs rightly, so it doesn't predict selectivities. Its 22 activation energies are 30 kJ/mol (51%) too low on average. No molecule tested an oxidation, fluoride's attack on Si, or any bond of Si or Ge but Si–O, and nothing tested HfO₂, ZrO₂, a low-k film or any III–V compound but AlN. For Si–Si and Si–H bonds, ωB97M-V's barriers are 4 kJ/mol (5%) off on average against five etch rates of silicon, in baths with no oxidant. In our oxidations by peroxides, ωB97M-V is on average 14 kJ/mol (about 12% of the barrier) above CCSD(T) at 100 highest saddles whose O–O is over 1.7 Å, by up to 49, but on average level with it at 292 shorter ones. So a barrier with a long O–O is probably too high, and its choice between two mechanisms with unlike O–O lengths is unreliable. The products' complex is the lowest oxidised form that was found, which may lie further steps beyond the last saddle. In our own tests, three new searches in place of the one, with an earlier and less thorough way of following them up, moved 102 barriers by 4 kJ/mol (6%) on average, 13 of them by over 10, and by at most 26. Converging and vibrating the structures again in a triple-zeta basis on every atom moved 21 smaller cases' barriers by 1.2 kJ/mol (1.4%) on average, and by at most 4. The forces leave out the grid's response. Adding it, on a finer grid, moved 34 structures' free energies by 0.3 kJ/mol on average (0.4% of a typical barrier), and by at most 3.", "separate_reactants": {"about": "The zero of every level is the cluster alone at 1 mol/L, and the etchant together with its waters at 1 mol/L, each in the continuum. That leaves out the coming together of HF and H₂O₂ from a dilute bath, whose free energy is +10 kJ/mol by ωB97M-V at 1 mol/L, from three waters round each.", "cluster": {"centre": "Si2", "centre's_charge": 0.14, "centre's_neighbours": [{"atoms": "Si2–H8", "group": "H, which leaves", "length_ang": 1.49, "bond_order": 0.96, "charge": -0.1}, {"atoms": "Si2–Ge1", "group": "GeH₃", "length_ang": 2.39, "bond_order": 0.99, "charge": 0.24, "angle_from_the_leaving_atom": 109}, {"atoms": "Si2–Ge3", "group": "GeH₃", "length_ang": 2.391, "bond_order": 0.99, "charge": 0.24, "angle_from_the_leaving_atom": 109}, {"atoms": "Si2–Ge4", "group": "GeH₃", "length_ang": 2.39, "bond_order": 0.99, "charge": 0.24, "angle_from_the_leaving_atom": 109}], "highest_filled_eV": -9.488, "lowest_empty_eV": 1.269}, "etchant_with_its_waters": {"molecules": "H₂O₂ + HF + 3 H₂O", "highest_filled_eV": -10.851}}, "mechanism": "oxidation in one step", "lowest_path_found": [{"point": "the reactants' complex", "molecules": "Ge₃SiH₁₀ + H₂O₂ + HF + 3 H₂O", "free_energy_at_25_C_kJ_per_mol": {"ωB97M-V": 21.1, "PBE0-D3(BJ)": 17.5, "r²SCAN-D4": 22.9, "LC-ωPBE-D3(BJ)": 17.0, "ωB97M-V in C-PCM": 39.6}, "energy_without_thermal_terms_by_ωB97M-V_kJ_per_mol": -25.0, "centre": "Si2", "centre's_charge": 0.13, "centre's_neighbours": [{"atoms": "Si2–H5", "group": "H, which leaves", "length_ang": 1.484, "bond_order": 0.96, "charge": -0.1}, {"atoms": "Si2–Ge1", "group": "GeH₃", "length_ang": 2.39, "bond_order": 0.99, "charge": 0.25, "angle_from_the_leaving_atom": 109}, {"atoms": "Si2–Ge3", "group": "GeH₃", "length_ang": 2.39, "bond_order": 0.99, "charge": 0.25, "angle_from_the_leaving_atom": 109}, {"atoms": "Si2–Ge4", "group": "GeH₃", "length_ang": 2.39, "bond_order": 0.99, "charge": 0.25, "angle_from_the_leaving_atom": 109}], "imaginary_modes_counted_as_real_per_cm": ["31i"]}, {"point": "saddle 1", "what": "Between the two ends of its descents, Si2–O6 forms, H5–O6 forms, Si2–H5 breaks, O6–O7 breaks, H23 moves from O10 to F8, H24 moves from O11 to O7, H26 moves from O6 to O10 and H28 moves from F8 to O11.", "unstable_mode_per_cm": "525i", "that_mode_mostly_changes": ["H5–O6", "O6–O7"], "free_energy_at_25_C_kJ_per_mol": {"ωB97M-V": 145.1, "PBE0-D3(BJ)": 131.7, "r²SCAN-D4": 103.0, "LC-ωPBE-D3(BJ)": 164.6, "ωB97M-V in C-PCM": 149.1}, "energy_without_thermal_terms_by_ωB97M-V_kJ_per_mol": 98.0, "centre": "Si2", "centre's_charge": 0.43, "centre's_neighbours": [{"atoms": "Si2–H5", "group": "H, which leaves", "length_ang": 1.539, "bond_order": 0.72, "charge": -0.1}, {"atoms": "Si2–Ge1", "group": "GeH₃", "length_ang": 2.479, "bond_order": 0.82, "charge": 0.09, "angle_from_the_leaving_atom": 90}, {"atoms": "Si2–Ge3", "group": "GeH₃", "length_ang": 2.394, "bond_order": 0.95, "charge": 0.2, "angle_from_the_leaving_atom": 122}, {"atoms": "Si2–Ge4", "group": "GeH₃", "length_ang": 2.397, "bond_order": 0.95, "charge": 0.19, "angle_from_the_leaving_atom": 122}, {"atoms": "Si2–O6", "group": "O(O)", "length_ang": 1.883, "bond_order": 0.39, "charge": -0.52, "hydrogen_bonds_accepted": 1, "angle_from_the_leaving_atom": 63}], "other_changing_bonds": [{"atoms": "H5–O6", "length_ang": 1.821, "bond_order": 0.15}, {"atoms": "O6–O7", "length_ang": 1.638, "bond_order": 0.76}, {"atoms": "O7–H24", "length_ang": 1.035, "bond_order": 0.63}, {"atoms": "F8–H23", "length_ang": 1.045, "bond_order": 0.51}, {"atoms": "O10–H23", "length_ang": 1.351, "bond_order": 0.3}, {"atoms": "O11–H24", "length_ang": 1.517, "bond_order": 0.2}]}, {"point": "the products' complex", "molecules": "Ge₃SiH₁₀O + HF + 4 H₂O", "free_energy_at_25_C_kJ_per_mol": {"ωB97M-V": -385.5, "PBE0-D3(BJ)": -384.8, "r²SCAN-D4": -386.0, "LC-ωPBE-D3(BJ)": -388.7, "ωB97M-V in C-PCM": -378.4}, "energy_without_thermal_terms_by_ωB97M-V_kJ_per_mol": -443.8, "centre": "Si2", "centre's_charge": 0.62, "centre's_neighbours": [{"atoms": "Si2–H5", "group": "H(O), which leaves", "length_ang": 2.32, "bond_order": 0, "charge": 0.39}, {"atoms": "Si2–Ge1", "group": "GeH₃", "length_ang": 2.394, "bond_order": 0.96, "charge": 0.22}, {"atoms": "Si2–Ge3", "group": "GeH₃", "length_ang": 2.397, "bond_order": 0.96, "charge": 0.2}, {"atoms": "Si2–Ge4", "group": "GeH₃", "length_ang": 2.4, "bond_order": 0.94, "charge": 0.19}, {"atoms": "Si2–O7", "group": "OH", "length_ang": 1.675, "bond_order": 0.74, "charge": -0.88, "hydrogen_bonds_accepted": 1}]}], "barrier": {"at_25_C_kJ_per_mol": {"ωB97M-V": 145.1, "PBE0-D3(BJ)": 131.7, "r²SCAN-D4": 103.0, "LC-ωPBE-D3(BJ)": 164.6, "ωB97M-V in C-PCM": 149.1}, "range_over_the_methods_kJ_per_mol": 61.6, "that_range_as_percent_of_ωB97M-V's_barrier": 42, "by_ωB97M-V_it_runs": "from the separate reactants to saddle 1", "its_parts_by_ωB97M-V_kJ_per_mol": {"energy_in_a_vacuum": 109.0, "the_continuum": -11.0, "zero_point_energy": -4.9, "thermal_enthalpy": 2.1, "minus_T_times_entropy": 50.0}, "the_same_rise_by_the_structures'_B3LYP-D4_kJ_per_mol": 133.2}, "rates": [{"celsius": 25, "barrier_by_ωB97M-V_kJ_per_mol": 145.1, "log10_of_the_rate_per_second_with_1_mol_per_L_of_etchant_with_its_parts_together": {"ωB97M-V": -12.6, "PBE0-D3(BJ)": -10.3, "r²SCAN-D4": -5.3, "LC-ωPBE-D3(BJ)": -16.1, "ωB97M-V in C-PCM": -13.3}}, {"celsius": 80, "barrier_by_ωB97M-V_kJ_per_mol": 154.9, "log10_of_the_rate_per_second_with_1_mol_per_L_of_etchant_with_its_parts_together": {"ωB97M-V": -10.0, "PBE0-D3(BJ)": -8.1, "r²SCAN-D4": -3.8, "LC-ωPBE-D3(BJ)": -12.9, "ωB97M-V in C-PCM": -10.6}}], "rival_saddles": [{"between_the_same_states_as": "saddle 1", "point": "saddle 2", "what": "Between the two ends of its descents, Si2–O6 forms, H5–O6 forms, Si2–H5 breaks, O6–O7 breaks, H21 moves from O10 to F8, H24 moves from F8 to O9, H25 moves from O9 to O7 and H26 moves from O6 to O10.", "unstable_mode_per_cm": "523i", "that_mode_mostly_changes": ["H5–O6", "O6–O7"], "free_energy_at_25_C_kJ_per_mol": {"ωB97M-V": 146.9, "PBE0-D3(BJ)": 133.5, "r²SCAN-D4": 104.8, "LC-ωPBE-D3(BJ)": 166.3, "ωB97M-V in C-PCM": 151.1}, "energy_without_thermal_terms_by_ωB97M-V_kJ_per_mol": 97.9, "centre": "Si2", "centre's_charge": 0.43, "centre's_neighbours": [{"atoms": "Si2–H5", "group": "H, which leaves", "length_ang": 1.539, "bond_order": 0.72, "charge": -0.1}, {"atoms": "Si2–Ge1", "group": "GeH₃", "length_ang": 2.396, "bond_order": 0.95, "charge": 0.19, "angle_from_the_leaving_atom": 122}, {"atoms": "Si2–Ge3", "group": "GeH₃", "length_ang": 2.478, "bond_order": 0.82, "charge": 0.09, "angle_from_the_leaving_atom": 90}, {"atoms": "Si2–Ge4", "group": "GeH₃", "length_ang": 2.394, "bond_order": 0.95, "charge": 0.2, "angle_from_the_leaving_atom": 122}, {"atoms": "Si2–O6", "group": "O(O)", "length_ang": 1.884, "bond_order": 0.39, "charge": -0.52, "hydrogen_bonds_accepted": 1, "angle_from_the_leaving_atom": 63}], "other_changing_bonds": [{"atoms": "H5–O6", "length_ang": 1.821, "bond_order": 0.15}, {"atoms": "O6–O7", "length_ang": 1.637, "bond_order": 0.76}, {"atoms": "O7–H25", "length_ang": 1.035, "bond_order": 0.63}, {"atoms": "F8–H21", "length_ang": 1.044, "bond_order": 0.51}, {"atoms": "O9–H25", "length_ang": 1.517, "bond_order": 0.2}, {"atoms": "O10–H21", "length_ang": 1.351, "bond_order": 0.3}]}], "net_reaction": {"about": "That bond's reaction with the neutral reagent, between separate molecules in the continuum with no explicit water, each at 1 mol/L but for water, which is pure. The path's own products may differ from these, as by taking up water. Against eight measured equilibria, ωB97M-V's net reactions are 28 kJ/mol (109%) too favourable for the four in which HF replaces a borate's OH, and 6 (47%) off on average for the rest.", "smiles": "OO + [GeH3][SiH]([GeH3])[GeH3] >> O + O[Si]([GeH3])([GeH3])[GeH3]", "free_energy_at_25_C_kJ_per_mol": {"ωB97M-V": -396.9, "PBE0-D3(BJ)": -390.2, "r²SCAN-D4": -393.1, "LC-ωPBE-D3(BJ)": -397.0, "CCSD(T)": -407.9, "ωB97M-V in C-PCM": -394.5}, "energy_without_thermal_terms_by_ωB97M-V_kJ_per_mol": -412.3}, "other_saddles_or_held_points": {"about": "These are the structures' own B3LYP-D4 energies, with no thermal terms, above the reactants' complex. None is on the paths above.", "list": [{"between": ["the reactants' complex", "the products' complex"], "is_a_saddle": true, "energy_kJ_per_mol": 95.0, "changing_bonds_ang": ["Si–H 1.60", "Si–O 2.93", "H–O 1.35", "O–O 1.77", "O–H 1.30", "O–H 1.02", "F–H 1.07"]}]}, "starts_in_the_search": 11203, "series": ["Si–H, with H or GeH₃ on the centre, in which what changes is the number of GeH₃ groups on the centre", "Si–H, with OH or GeH₃ on the centre, in which what changes is the number of GeH₃ groups on the centre", "Si–H, with F or GeH₃ on the centre, in which what changes is the number of GeH₃ groups on the centre", "Si–H, with SiH₃ or GeH₃ on the centre, in which what changes is the number of GeH₃ groups on the centre", "M–H with three M′H₃ groups, in which what changes is the elements M and M′", "Si(GeH₃)₃–H with each etchant"], "structures_ang": {"the separate cluster": ["Ge -1.909 -0.690 0.993", "Si -0.333 0.466 -0.381", "Ge 1.278 1.575 0.994", "Ge 0.770 -1.084 -1.828", "H -2.629 0.277 1.957", "H -1.181 -1.755 1.840", "H -2.979 -1.405 0.141", "H -1.051 1.481 -1.202", "H 0.602 2.580 1.951", "H 2.040 0.540 1.848", "H 2.310 2.343 0.141", "H 1.814 -0.373 -2.716", "H 1.503 -2.151 -0.988", "H -0.236 -1.806 -2.750"], "the reactants' complex": ["Ge -2.464 -1.058 1.634", "Si -0.182 -0.530 1.160", "Ge 1.258 -2.162 2.147", "Ge 0.356 1.639 2.006", "H 0.023 -0.545 -0.310", "O 1.593 0.901 -2.443", "O 1.460 -0.342 -3.156", "F -1.044 -1.369 -2.834", "O 3.240 0.293 -0.410", "O -0.730 2.276 -1.801", "O -2.536 0.365 -2.115", "H -2.818 -2.479 1.148", "H -2.730 -0.987 3.152", "H -3.421 -0.064 0.937", "H 1.147 -2.119 3.686", "H 2.734 -1.903 1.771", "H 0.891 -3.586 1.680", "H -0.469 2.742 1.306", "H 0.057 1.712 3.518", "H 1.852 1.971 1.804", "H 2.167 0.651 -1.664", "H 0.549 -0.647 -2.930", "H -1.712 -0.649 -2.506", "H 3.044 0.867 0.349", "H 3.151 -0.608 -0.058", "H -0.647 2.556 -0.876", "H 0.101 1.781 -1.995", "H -2.954 0.158 -1.263", "H -1.916 1.134 -1.937"], "saddle 1": ["Ge 1.354 -0.388 3.768", "Si 0.813 0.038 1.387", "Ge 2.632 1.520 0.912", "Ge 1.147 -2.195 0.585", "H -0.578 0.558 1.794", "O -0.316 0.611 -0.008", "O 0.133 0.559 -1.582", "F -3.749 1.365 -1.758", "O -1.046 -1.658 -2.391", "O -2.750 -0.444 -0.548", "O -1.355 2.397 -2.539", "H 2.789 -0.933 4.025", "H 0.406 -1.428 4.437", "H 1.238 0.879 4.667", "H 2.787 1.856 -0.590", "H 2.462 2.865 1.659", "H 3.971 0.912 1.391", "H 1.469 -2.265 -0.928", "H -0.119 -3.057 0.808", "H 2.307 -2.895 1.331", "H -1.218 -1.712 -3.345", "H -0.284 -0.303 -1.910", "H -3.340 0.563 -1.228", "H -0.446 1.325 -1.967", "H -0.526 -2.450 -2.173", "H -1.919 -0.045 -0.176", "H -2.394 -1.067 -1.218", "H -2.271 2.140 -2.286", "H -1.199 3.256 -2.115"], "the products' complex": ["Ge 1.700 -2.809 1.960", "Si 0.471 -1.415 0.451", "Ge -1.517 -2.539 -0.277", "Ge 1.846 -0.927 -1.455", "H -0.829 0.373 1.152", "O -2.220 1.302 0.855", "O 0.081 -0.009 1.273", "F -0.935 3.578 1.618", "O 0.710 2.663 -1.824", "O -1.619 1.230 -1.856", "O 1.045 2.512 0.826", "H 0.850 -3.180 3.195", "H 2.123 -4.115 1.255", "H 2.978 -2.099 2.459", "H -2.242 -1.751 -1.389", "H -2.508 -2.740 0.890", "H -1.150 -3.927 -0.843", "H 1.030 -0.388 -2.649", "H 2.927 0.119 -1.106", "H 2.564 -2.214 -1.922", "H -3.069 1.075 1.264", "H 1.001 2.578 -0.171", "H -1.964 2.184 1.205", "H 1.385 2.169 -2.314", "H -0.114 2.117 -1.900", "H -1.908 1.222 -0.915", "H -1.466 0.297 -2.072", "H -0.038 3.134 1.274", "H 0.867 1.558 1.017"], "saddle 2": ["Ge 1.590 1.938 0.411", "Si 1.136 -0.315 1.090", "Ge 3.373 -0.832 2.022", "Ge -0.099 -0.475 3.135", "H 1.264 -1.500 0.116", "O -0.314 -0.612 -0.075", "O -1.654 0.329 -0.077", "F -2.045 -1.869 -3.356", "O -3.355 -1.314 -1.034", "O -0.125 -0.563 -2.768", "O -1.164 1.944 -2.101", "H 0.321 2.821 0.326", "H 2.247 1.972 -0.990", "H 2.566 2.637 1.386", "H 3.492 -2.280 2.583", "H 3.824 0.091 3.192", "H 4.516 -0.728 0.968", "H -0.140 -1.935 3.646", "H -1.566 0.003 3.017", "H 0.574 0.366 4.245", "H -1.199 -1.300 -3.129", "H -1.477 0.981 -0.832", "H -3.447 -2.113 -0.489", "H -2.963 -1.618 -1.884", "H -2.355 -0.344 -0.434", "H -0.053 -0.691 -1.783", "H -0.393 0.379 -2.832", "H -1.950 2.335 -2.514", "H -0.604 2.694 -1.839"]}, "run_times": ["search by a learned potential (OrbMol-v2) plus a model of solvation, 2 runs (29 atoms): 392 to 627 s each on 32 vCPUs (AMD EPYC, Intel Xeon).", "convergence of saddles, with the descents to their ends, by B3LYP-D4 in C-PCM water, in PySCF, 4 runs (29 atoms): 1,428 to 3,834 s each on 16 vCPUs (AMD EPYC, Intel Xeon).", "relaxation of the lowest candidates by B3LYP-D4 in C-PCM water, in PySCF, 2 runs (29 atoms): 539 to 605 s each on 16 vCPUs (AMD EPYC).", "vibrations by B3LYP-D4 in C-PCM water, in PySCF, 5 runs (29 atoms): 773 to 976 s each on 32 vCPUs (AMD EPYC, Intel Xeon).", "def2-TZVPD single points in PySCF, in four functionals in SMD water, and in ωB97M-V also in C-PCM and a vacuum, 6 runs (29 atoms): 676 to 1,040 s each on 8 vCPUs (AMD EPYC, Intel Xeon).", "search by a learned potential (OrbMol-v2) plus a model of solvation, 4 runs (14 to 15 atoms): 23 to 381 s each on 16 vCPUs (AMD EPYC, Intel Xeon).", "relaxation of the lowest candidates by B3LYP-D4 in C-PCM water, in PySCF, 5 runs (3 to 15 atoms): 17 to 161 s each on 4 vCPUs (AMD EPYC).", "vibrations by B3LYP-D4 in C-PCM water, in PySCF, 2 runs (14 to 15 atoms): 179 to 199 s each on 16 vCPUs (AMD EPYC, Intel Xeon).", "vibrations by B3LYP-D4 in C-PCM water, in PySCF, 4 runs (3 to 15 atoms): 7 to 336 s each on 4 vCPUs (AMD EPYC).", "def2-TZVPD single points in PySCF, in four functionals in SMD water, and in ωB97M-V also in C-PCM and a vacuum, 6 runs (3 to 15 atoms): 18 to 213 s each on 4 vCPUs (AMD EPYC).", "search by a learned potential (OrbMol-v2) plus a model of solvation, 2 runs (3 to 4 atoms): 10 to 60 s each on 4 vCPUs (AMD EPYC).", "relaxation of the lowest candidates by B3LYP-D4 in C-PCM water, in PySCF (15 atoms): 36 s on 8 vCPUs (AMD EPYC)."]}